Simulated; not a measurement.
{"material": "an amorphous solid of 15.0% Ga, 20.0% Ge, 65.0% Se by atoms", "nominal_atomic_percent": {"Ga": 15.0, "Ge": 20.0, "Se": 65.0}, "how_its_cells_were_made": "A learned potential (a NEP) cooled 6 melts of about 100 atoms (starting temperature 1200 K) at 0.7 K/ps, under 0.3 GPa, and another, PET-MAD, annealed them. VASP, in r²SCAN+rVV10 without spin, then relaxed each glass's atoms and volume at 0 K. The melts were cooled under a load, which was chosen to bring six trial glasses near their measured densities. So fast a quench leaves more disorder than a real glass has, and the composition may really crystallise or unmix.", "cells": 6, "density": {"method": "The volume that VASP's r²SCAN+rVV10 gave after the learned potential's quench.", "known_error": "It was about 4% under the measured density in 32 chalcogenide glasses and films.", "g_per_cm3": 4.4}, "thermal_conductivity": {"method": "Calculated by the harmonic theory of Allen and Feldman, in r²SCAN+rVV10 without spin, by our plane-wave PAW DFT code. That relaxed each cell's atoms again at its volume, to 0.003 eV/Å, and found its force constants by perturbation theory, at 420 eV and Γ. They were interpolated to 4×4×4 wavevectors, with the long-ranged forces of the Born charges. A mode's diffusivity sums its couplings to the others by the heat flux, and we gave that sum's delta function a Gaussian's standard deviation of 0.43 to 0.44 meV, which is four spacings of the lower half of the modes. The modes have Bose–Einstein statistics, and the structure is frozen at every temperature. Anharmonicity, the long free paths of sound waves, any electrons' heat and a film's interfaces are left out.", "known_error": "It usually reads low, and it failed its check on changes. For about 35 chalcogenide glasses and films at room temperature, it gave a median of about 0.75 of the measured value, and 0.6 to 1.15 for eight in ten. Most bulk selenides read about 0.7, as did Ge₂Sb₂Te₅, the best-measured film, while one laboratory's films and two Te-rich glasses mostly read high. It followed the changes among bulk Ge–Ga–Se glasses, but among like tellurides it did worse than assuming none. Other temperatures are unchecked, and many such glasses soften or crystallise below 600 K.", "numerical_tests": "In tests on about ten chalcogenide cells, another k-point moved the value at 300 K by up to 4%, and the recommended 500 eV by about 1% at most. Leaving out the Born charges' forces lowered it by 2 to 6%. VASP's force constants, with our own sum, gave 7% more in one cell. Twice the atoms moved GeSe₂'s by −1 ± 3%.", "at_300_k_w_per_m_k": 0.174, "its_standard_error_over_the_cells": 0.004, "by_cell_at_300_k_w_per_m_k": {"1": 0.161, "2": 0.184, "3": 0.184, "4": 0.171, "5": 0.167, "6": 0.178}, "thermal_diffusivity_at_300_k_mm2_per_s": 0.128, "by_temperature_w_per_m_k": {"100 K": 0.152, "150 K": 0.164, "200 K": 0.17, "250 K": 0.173, "300 K": 0.174, "400 K": 0.176, "500 K": 0.177, "600 K": 0.177}}, "minimum_thermal_conductivity": {"method": "Cahill and Pohl's formula, for comparison, with the speeds of sound from Voigt's averages of VASP's r²SCAN+rVV10 elastic constants. For those a learned potential proposed how the ions follow a strain.", "known_error": "It reads high. For about 35 chalcogenides, the value at 300 K was a median 1.3 times the measured one, and 1.1 to 2.1 for eight in ten. Such cells' Young's moduli average about 14% under the measured ones, so the speeds are probably a little low.", "longitudinal_and_transverse_speeds_km_per_s": [2.51, 1.39], "at_300_k_w_per_m_k": 0.31, "at_high_temperature_w_per_m_k": 0.31}, "thermodynamics": {"method": "Our harmonic sums over the same r²SCAN+rVV10 modes of our DFT code, at constant volume.", "known_error": "They weren't checked against measurements. They leave out anharmonicity, expansion, the glass transition and the configurational entropy.", "heat_capacity_j_per_g_k": {"100 K": 0.218, "150 K": 0.265, "200 K": 0.288, "250 K": 0.301, "300 K": 0.308, "400 K": 0.316, "500 K": 0.32, "600 K": 0.322}, "vibrational_entropy_at_300_k_j_per_k_and_mole_of_atoms": 39.0, "zero_point_energy_mev_per_atom": 28.6}, "vibrations": {"method": "Our sums over the same harmonic r²SCAN+rVV10 modes and Allen–Feldman diffusivities of our DFT code, with the cells pooled. A participation ratio is 1 where all atoms share a mode's energy equally.", "known_error": "They weren't checked against measurements. In four cells of various glasses, VASP's wavenumbers agreed within about 5 cm⁻¹ (root mean square). So small a cell describes the lowest band poorly, and overstates a localised mode's participation ratio.", "columns": ["per cent of the modes", "their mean diffusivity in mm²/s", "per cent of the conductivity at 300 K", "their mean participation ratio at Γ", "per cent of the infrared intensity at Γ, by the Born charges of every cell"], "by_wavenumber_per_cm": {"0 to 20": [1.6, 0.596, 7.8, 0.27, 0.0], "20 to 40": [6.7, 0.343, 18.9, 0.44, 0.4], "40 to 60": [9.3, 0.248, 19.0, 0.45, 1.0], "60 to 80": [11.3, 0.189, 17.5, 0.47, 2.0], "80 to 100": [10.4, 0.158, 13.4, 0.46, 2.6], "100 to 120": [7.4, 0.114, 6.9, 0.42, 2.3], "120 to 140": [5.1, 0.077, 3.2, 0.32, 2.3], "140 to 160": [3.2, 0.033, 0.8, 0.18, 2.7], "160 to 180": [3.7, 0.024, 0.7, 0.12, 4.2], "180 to 200": [6.4, 0.033, 1.6, 0.2, 7.0], "200 to 220": [6.0, 0.03, 1.4, 0.18, 8.9], "220 to 240": [4.6, 0.031, 1.1, 0.13, 13.9], "240 to 260": [5.5, 0.056, 2.2, 0.2, 18.8], "260 to 280": [6.6, 0.056, 2.7, 0.2, 16.0], "280 to 300": [5.8, 0.044, 1.8, 0.17, 9.1], "300 to 320": [4.8, 0.031, 1.0, 0.12, 6.4], "320 to 340": [1.6, 0.013, 0.1, 0.07, 2.4]}}, "dielectric_response": {"method": "Perturbation theory in r²SCAN+rVV10 by our DFT code, on one shifted k-point, with the ions' part from the harmonic modes at Γ. One soft mode can dominate that part in a cell, so these are medians over every cell.", "known_error": "These weren't checked against measurements, and defect levels in a quenched cell's gap can inflate them. In 99 chalcogenide cells the electronic constant was a median 6% above that of a method in VASP, and the static one 9%. In cells 3 and 5, the program warned that the k-points may be too few for this response.", "electronic_dielectric_constant": 6.42, "static_dielectric_constant": 9.73, "mean_born_charges_e": {"Ga": 2.4, "Ge": 2.45, "Se": -1.31}}, "run_times": ["melt and quench on a learned NEP in LAMMPS, and an anneal on PET-MAD-S 1.6, 6 runs (98 to 102 atoms): 825 to 1,234 s each on 4 vCPUs (AMD EPYC, Intel Xeon).", "r²SCAN+rVV10 relaxation, perturbation theory with a field and Allen–Feldman sums in our DFT code, 6 runs (98 to 102 atoms): 2,722 to 3,625 s each on 16 vCPUs (AMD EPYC)."]}